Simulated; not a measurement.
{"formula": "Ca2NiIrSn2", "space_group": "Ibam", "property": "magnetic ground state among collinear orders", "method": {"name": "r²SCAN", "program": "dft", "known_error": "On metals of V to Ni other than oxides and halides in our tests, it told rightly whether a magnet has a net moment or is an antiferromagnet in 82 of 96, made strong magnets' net moments 14% too large on average, and gave moments to 13 of 22 that have no magnetic order. Its competing phases and elements may have used any of our builds. Put on one zero, their energies agreed within 0.13 meV per atom in nine of ten, but about one magnetic run in fifty ended in another state."}, "notes": ["The moments are spins alone, and a site's is that within a sphere whose radius is about 0.4 of its atom's shortest bond.", "Moments that are too large can reverse the polarisation's sign, as they do in iron.", "The values leave out spin–orbit coupling.", "In our tests r²SCAN made most magnetic metals' net moments too large, a few by over half. A weak moment can be several times too large, and even a large one may not be real."], "caution": "Some of these results are doubtful; see the notes after them.", "structure": {"cell": {"a": 6.256, "b": 13.973, "c": 6.265}, "sites": [["Ca", "8j", 0.2404, 0.3458, 0], ["Ni", "4a", 0, 0, 0.25], ["Ir", "4b", 0.5, 0, 0.25], ["Sn", "8j", 0.2351, 0.1021, 0]], "relaxed_in": "r²SCAN", "starting_structure": "a calculated one from the Alexandria database"}, "values": {"magnetic_order": "ferromagnetic", "kind_of_order_is_decided_in_this_method": false, "net_moment_μB_per_formula_unit": 0.43, "magnetisation_T": 0.036, "site_moments_μB": {"Ni": 0.29, "Ir": 0.1}, "spin_polarisation_at_fermi_level_percent": -6, "list_of_orders": [{"order": "parallel spins", "energy_meV_per_magnetic_atom": 0}, {"order": "spins opposed in none of the Ni–Ni pairs at 3.13 Å and all at 7.65 Å", "energy_meV_per_magnetic_atom": 1.9}, {"order": "spins opposed in half of the Ni–Ni pairs at 3.13 Å and half at 7.65 Å", "energy_meV_per_magnetic_atom": 4.0}, {"order": "spins opposed in all of the Ni–Ni pairs at 3.13 Å and all at 7.65 Å", "energy_meV_per_magnetic_atom": 9.1}]}, "ground_state": {"method": "r²SCAN", "program": "dft", "energy_above_hull_meV_per_atom": 42}, "notes_on_the_results": {"notes": ["By their coarse meshes of k-points, the list's energies can be several meV off.", "The polarisation is averaged over about 0.1 eV, and is negative since it favours the minority spin.", "The magnetic order is undecided, since the lowest states are too close to rank with confidence. One of them has opposed spins and no net moment, and the values are for another. DFT often gives a metal weak moments that the real one lacks, so this one's may not be real.", "This is the lowest state found from ten collinear starts. The list's distances and energies, per Ni, are from rougher runs with fewer k-points, on the structure relaxed from parallel spins. With the full k-points, and relaxed only where that promised a gain, the best other state lies 0.5 meV per Ni higher. The list leaves out further states, from +11.6 up.", "Its states at the Fermi level have no value with spin–orbit coupling, since the ground state and the further runs with it and without it don't all have the same net moment, which may or may not be the coupling's doing."]}}